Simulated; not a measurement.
{"formula": "BaPbO2", "space_group": "P2_1/c", "property": "electric field gradients and quadrupole couplings", "method": {"name": "r²SCAN", "program": "dft", "known_error": "In our tests on 74 crystals, 83 quadrupole couplings of various elements lay typically 10% from the measured ones, and within 25% four times in five, though small ones can be far off."}, "notes": ["The gradients are for atoms at rest. Vzz is the tensor's principal value of largest size. A coupling is the size of eQVzz/h, for the isotope's tabulated quadrupole moment Q (Stone, IAEA, INDC(NDS)-0833, 2021). A site's number counts its element's sites in the structure's order.", "Spin–orbit coupling is left out, which can move the gradients at and beside Pb. In our tests it moved some heavy elements' by next to nothing, and Bi's in Bi₂Se₃ by over half.", "We haven't compared a gradient at Pb with measurement, so the known error doesn't cover it.", "The remaining notes are on the crystal's structure and ground state.", "The gap in r²SCAN is typically 20 to 30% too narrow, by our tests."], "caution": "The crystal's structure or ground state is in some doubt; see the notes after the results.", "values": {"sites": {"Ba": {"Vzz_1e21_V_per_m2": 6.89, "asymmetry": 0.25, "isotope": "137Ba", "quadrupole_coupling_size_MHz": 39.3, "highest_NQR_line_MHz": 19.9}, "Pb": {"Vzz_1e21_V_per_m2": -34.0, "asymmetry": 0.38}, "O1": {"Vzz_1e21_V_per_m2": 5.17, "asymmetry": 0.1, "Vzz_axis": "along a (towards a neighbouring Pb)", "isotope": "17O", "quadrupole_coupling_size_MHz": 3.2, "highest_NQR_line_MHz": 0.958}, "O2": {"Vzz_1e21_V_per_m2": 5.66, "asymmetry": 0.75, "Vzz_axis": "at 28° to its shortest bond (to Pb)", "isotope": "17O", "quadrupole_coupling_size_MHz": 3.5, "highest_NQR_line_MHz": 0.966}}}, "structure": {"cell": {"a": 5.33, "b": 11.065, "c": 5.489, "beta": 91.97}, "sites": [["Ba", "4e", 0.0127, 0.1273, 0.2529], ["Pb", "4e", 0.4963, 0.6278, 0.7422], ["O", "4e", 0.0872, 0.1249, 0.7442], ["O", "4e", 0.4759, 0.6769, 0.1369]], "relaxed_in": "r²SCAN", "starting_structure": "a guess, made by putting other elements into another crystal's structure, and relaxing or resizing it with learned potentials"}, "ground_state": {"method": "r²SCAN", "program": "dft", "energy_above_hull_meV_per_atom": 33, "magnetic_order": "none"}, "notes_on_the_results": {"notes": ["By Löwdin's projections, O1's p orbital along the axis of Vzz holds 1.57 electrons, and the two across it 1.71 each on average; O2's p orbital along the axis of Vzz holds 1.55 electrons, and the two across it 1.72 each on average. These counts move charge from anions to cations, so they compare only between sites with like neighbours, and to about 0.03 electron. In our tests an imbalance of under 0.2 electron followed the gradient poorly.", "The remaining notes are on the crystal's structure and ground state.", "The crystal lies 33 meV per atom above another structure of this formula, one from our own calculations in space group P2_1/c too but with its atoms arranged differently."]}, "run_times": {"this_property": ["r²SCAN single point with electric field gradients (16 atoms, 128 k-points): 16 s on 16 vCPUs (Intel Xeon).", "r²SCAN single point (16 atoms, 128 k-points): 28 s on 16 vCPUs (Intel Xeon).", "Together these used 12 vCPU-minutes."]}}